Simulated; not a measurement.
{"step": "Ni(tmeda)Cl* + AlH3Cl* → NiH(tmeda)Cl* + AlH2Cl*", "abbreviations": {"tmeda": "tetramethylethylenediamine, C6H16N2"}, "face": "NiAl(100)", "about": "Part of a network of reactions for the thermal atomic layer deposition of NiAl on itself. The slab was cut from the crystal at rev-vdW-DF2's lattice (a = 2.881 Å), and is 8.6 Å thick, with its lowest 57% of atoms held and Al outermost. In rev-vdW-DF2 its surface energy is 26% above that of the lowest face that was tried, (110), at chemical potentials midway between those of the film's equilibria with its two neighbouring solids. In rev-vdW-DF2's tests of this slab with Cl, CO and an adatom, a finer k-mesh than the energies' moved an energy of adsorption by up to 0.02 eV (1.4%), a wider cell (where the site was the same) by 0.007 eV (0.4%), and more held layers by 0.03 eV (1.9%), where the percentages are of those energies' mean size.", "method": "Plane-wave PAW DFT in our DFT code. rev-vdW-DF2 made the structures and vibrations, from starts that learned potentials proposed, and r²SCAN+rVV10, optB88-vdW and RPBE are single points on those structures. optB88-vdW is close kin to rev-vdW-DF2, so their agreement shows little, and RPBE has no dispersion, so it binds large fragments too weakly. A star marks what is adsorbed. Each fragment is alone in its cell on a clean face, where a film that grows is crowded and rough. Energies are electronic, with no zero-point energy unless they say so. The slab is Al72Ni54, with its lowest 72 atoms held, in a cell of 1.49 nm² by 27.5 Å, with a dipole correction. Its k-mesh is 2×2 shifted for structures and 3×3 shifted for energies, which are extrapolated from a Gaussian smearing of 0.2 eV. Each energy had a search for lower electronic states. rev-vdW-DF2's also tested for a magnet, and the other methods have spin only where it found one. Wavenumbers are with the slab held still, so by the reduced mass the stretch of a bond to one of its atoms is too low, by up to about half where that atom is much the lighter. Reactants and products are each at their lowest found, and apart, from runs that aren't among those timed here. Atoms count as bonded within 1.22 times the sum of their covalent radii plus 0.1 Å, and hollows of different stacking aren't told apart.", "search": "The learned potential PET-MAD began 18 scans and 40 guesses with the bonds half made, and refined the lowest, which it also tried at 24 other places. Another learned potential climbed from 32 copies of the lowest tops. DFT tried 1 of the lowest paths, and a lower one may exist. Moves between sites and conformers are taken to be faster than the step. One calculator jumped between all these structures, which is the likely cause of any warning on its trajectory's energy.", "known_errors": ["Against 15 barriers of small molecules on Ru, Rh, Ir and NiAl, derived from measurements (three are those of functionals that match molecular beams, one of them RPBE), the mean absolute error was 0.41 eV (46% of the mean size) in rev-vdW-DF2, 0.50 (55%) in r²SCAN+rVV10, 0.35 (39%) in optB88-vdW and 0.16 (18%) in RPBE. On average rev-vdW-DF2 put the 7 from the gas 0.56 eV (77%) too low, the 5 splittings on the surface 0.29 eV (31%) too low and the 3 recombinations 0.28 eV (22%) too high. In rev-vdW-DF2, 29 differences between them of over 0.2 eV (0.87 on average) were 58% off, and 86% had the right sign. So rev-vdW-DF2 missed our pass mark (0.2 eV and 25%, with differences under 50% off and 85% right in sign). RPBE met it. Trends between faces are barely tested. No measured case had a halogen, a precursor or a large ligand, or was on Mo or a silicide.", "In all 26 whole reactions that were checked against tabulated enthalpies (of metal halides, carbonyls and RuO₄), all four methods put the way from the gaseous precursor to the film too far uphill, by a mean 1.6 to 1.9 eV a molecule (47% to 57% of the mean size). Their spread doesn't show this error, and how it's shared among the steps is unknown.", "A random 162 steps were searched again on PET-MAD alone, about three times as hard and from another seed. In rev-vdW-DF2 its top was over 0.1 eV lower (about 14% of a typical barrier) in 24, and that much higher in 11. Only 10 of the lower ones were converged saddles that lead to the products, and those were at most 0.5 eV lower.", "As a test of the program alone, VASP made r²SCAN+rVV10 single points on the same structures for 1099 steps of smaller fragments without spin. Its barriers differed from our DFT code's by a mean 0.004 eV (0.6% of their mean size), and by at most 0.03."], "outcome": "The top is a saddle that was converged on DFT's forces, with a negative curvature along its mode. DFT relaxations from its two sides gave the structures before and after it. Those could stop at 0.05 eV/Å, so either may be a shelf and no true minimum.", "top_above_the_reactants_eV": {"rev-vdW-DF2": 0.11, "r²SCAN+rVV10": 0.03, "optB88-vdW": 0.12, "RPBE": 0.36, "range": "0.33 eV, 213% of their mean size (0.09 eV without RPBE)"}, "reaction_energy_eV": {"rev-vdW-DF2": -0.1, "r²SCAN+rVV10": -0.16, "optB88-vdW": -0.07, "RPBE": -0.08, "range": "0.09 eV, 88% of their mean size (0.09 eV without RPBE)", "signs": "agree"}, "rates": {"about": "By transition-state theory, at kT/h over the highest in free energy of the top and the two sides, with no tunnelling, diffusion or count of equivalent paths. Where two fragments meet, a constant is per site, and is to be multiplied by both coverages. The adsorbate's atoms vibrate harmonically on a rigid slab, with imaginary modes and those under 50 cm⁻¹ raised to that, which understates the entropy of what is loosely bound.", "°C": [200, 300, 400], "forward": {"rev-vdW-DF2_zero_point_change_to_the_top_eV": -0.05, "rev-vdW-DF2_prefactor_over_the_top_at_300_°C_per_s": "5.1e+12", "log10_rate_constant_per_s": {"rev-vdW-DF2": [12.0, 12.1, 12.3], "r²SCAN+rVV10": [12.8, 12.8, 12.9], "optB88-vdW": [11.9, 12.1, 12.2], "RPBE": [9.4, 10.0, 10.4], "range": [3.4, 2.8, 2.5], "range_without_RPBE": [0.9, 0.7, 0.7]}}, "backward": {"rev-vdW-DF2_zero_point_change_to_the_top_eV": -0.04, "rev-vdW-DF2_prefactor_over_the_top_at_300_°C_per_s": "3.3e+12", "log10_rate_constant_per_s": {"rev-vdW-DF2": [10.7, 11.1, 11.3], "r²SCAN+rVV10": [10.9, 11.2, 11.5], "optB88-vdW": [10.9, 11.2, 11.5], "RPBE": [8.3, 9.1, 9.6], "range": [2.6, 2.1, 1.9], "range_without_RPBE": [0.2, 0.1, 0.2]}}}, "in_rev-vdW-DF2": {"apart": {"Ni(tmeda)Cl*": "Ni to 4 Al and 1 Ni; N to 1 Al; Cl to 1 Al", "AlH3Cl*": "Al to 4 Al; H to 1 Al (×3)", "AlH2Cl*": "Al to 4 Al; H to 1 Al (×2)", "NiH(tmeda)Cl*": "Ni to 4 Al and 1 Ni; N to 1 Al; Cl to 1 Al; H to 1 Al"}, "along_the_path": {"before": {"eV_against_the_top_on_the_structures_mesh": -0.06, "parting_Al27–H31_Å": 1.83, "forming_Ni1–H31_Å": 2.64, "bonded": "Ni to 4 Al and 1 Ni; N to 1 Al; Cl to 1 Al; Al to 4 Al; H to 1 Al (×3)"}, "top": {"eV_against_the_top_on_the_structures_mesh": 0.0, "parting_Al27–H31_Å": 2.24, "forming_Ni1–H31_Å": 2.09, "bonded": "Ni to 4 Al and 1 Ni; N to 1 Al; Cl to 1 Al; Al to 4 Al; H to 1 Al (×3)"}, "after": {"eV_against_the_top_on_the_structures_mesh": -0.08, "parting_Al27–H31_Å": 2.97, "forming_Ni1–H31_Å": 1.71, "bonded": "Ni to 4 Al and 1 Ni; N to 1 Al; Cl to 1 Al; Al to 3 Al; H to 1 Al (×3)"}}, "at_the_top": {"bonds_to_the_slab_Å": {"Ni1–Al(s)": [2.35, 2.47, 2.48, 2.57], "Ni1–Ni(s)": [2.75], "N17–Al(s)": [2.23], "Cl26–Al(s)": [2.26], "Al27–Al(s)": [2.57, 2.79, 2.83, 2.98], "H29–Al(s)": [1.7], "H30–Al(s)": [1.68], "H31–Al(s)": [1.7]}, "own_bonds_Å": {"Ni1–N6": 2.1, "C2–N6": 1.48, "N6–C7": 1.49, "N6–C11": 1.49, "C11–C14": 1.53, "C14–N17": 1.51, "N17–C18": 1.49, "N17–C22": 1.49, "Ni1–Cl26": 2.47, "Al27–Cl28": 2.17, "Al27–H29": 1.84, "Al27–H30": 1.85}, "bader_charge_e": "not given, as its basins were doubtful", "work_function_eV": {"clean": 4.24, "with_it": 3.63}, "d_band_centre_of_the_bonded_atoms_when_clean_eV": -1.97, "largest_move_of_a_slab_atom_Å": 0.17, "wavenumbers_cm-1": "415i 61 65 71 75 92 96 121 124 138 141 152 160 170 196 208 213 215 234 242 245 257 291 304 310 327 337 351 446 455 465 475 497 515 534 580 718 776 802 844 946 967 971 987 1002 1003 1048 1055 1075 1086 1114 1131 1165 1173 1207 1220 1262 1290 1333 1374 1383 1392 1406 1414 1417 1424 1426 1428 1435 1438 1443 1447 1449 1453 1463 1471 1505 2862 2886 2894 2906 2907 2911 2937 2976 2983 2987 2999 3014 3024 3035 3039 3068", "structure_Å": "Ni1 0.00 0.00 1.37; C2 -1.79 0.93 3.48; H3 -2.11 -0.12 3.48; H4 -2.00 1.38 4.47; H5 -2.35 1.48 2.71; N6 -0.34 1.00 3.18; C7 0.39 0.35 4.29; H8 0.24 0.91 5.23; H9 0.00 -0.67 4.42; H10 1.46 0.28 4.07; C11 0.03 2.45 3.13; H12 -0.33 2.93 4.06; H13 -0.53 2.90 2.29; C14 1.54 2.65 2.98; H15 1.96 1.87 2.33; H16 2.02 2.56 3.96; N17 1.95 3.98 2.39; C18 3.33 4.25 2.89; H19 3.32 4.30 3.99; H20 4.01 3.45 2.57; H21 3.68 5.21 2.49; C22 1.09 5.08 2.93; H23 1.49 6.04 2.58; H24 0.06 4.98 2.57; H25 1.11 5.06 4.03; Cl26 -0.09 -2.29 2.30; Al27 4.30 -0.19 1.85; Cl28 4.14 -0.07 4.01; H29 3.95 -1.98 1.65; H30 3.99 1.62 1.62; H31 2.07 -0.13 1.64; Ni(s) -0.03 -0.22 -1.38; Al(s) -2.06 -0.12 0.02; Al(s) -0.06 1.84 -0.08; Al(s) 2.01 -0.13 -0.06; Al(s) -0.02 -2.21 0.04; Al(s) 1.97 3.92 0.16; Al(s) 4.07 1.90 -0.04; Al(s) 6.17 -0.15 0.09; Al(s) 4.03 -2.23 -0.03"}}, "notes": ["Whatever has over nine atoms other than H is in a wider cell than the rest. Each energy is taken against its own cell's clean slab."], "run_times": ["a search for a fragment's poses with the learned potential PET-MAD (152 atoms): 1,132 s on 16 vCPUs (AMD EPYC).", "a search for a step's saddles with the learned potential PET-MAD (157 atoms): 4,476 s on 16 vCPUs (Intel Xeon).", "rev-vdW-DF2 search for a saddle and its ends in our DFT code, with the learned potential PET-MAD choosing the steps (157 atoms): 747 s on 16 vCPUs (AMD EPYC).", "rev-vdW-DF2 relaxation of a slab in our DFT code (126 atoms): 69 s on 16 vCPUs (Intel Xeon).", "rev-vdW-DF2 single point on a slab in our DFT code, with a search for lower electronic states, 3 runs (126 to 157 atoms): 41 to 721 s each on 16 vCPUs (AMD EPYC).", "r²SCAN+rVV10 single point on a slab in our DFT code, with a search for lower electronic states, 2 runs (126 to 157 atoms): 288 to 311 s each on 16 vCPUs (AMD EPYC, Intel Xeon).", "optB88-vdW single point on a slab in our DFT code, with a search for lower electronic states, 2 runs (126 to 157 atoms): 205 to 259 s each on 16 vCPUs (Intel Xeon).", "RPBE single point on a slab in our DFT code, with a search for lower electronic states, 2 runs (126 to 157 atoms): 79 to 196 s each on 16 vCPUs (AMD EPYC, Intel Xeon).", "searches for saddles and their ends with a learned potential, and not DFT (157 atoms): 35 s on one shared H100.", "rev-vdW-DF2 force constants of an adsorbate by finite differences in our DFT code, 6 runs (157 atoms): 932 to 2,659 s each on 16 vCPUs (AMD EPYC, Intel Xeon)."]}